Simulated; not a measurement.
{"formula": "Ir2Zn", "space_group": "P-3m1", "property": "Bader charges", "method": {"name": "r²SCAN, with Bader's analysis of the density", "program": "our DFT code", "known_error": "In our tests on over 100 crystals, our DFT code's and VASP's mean charges of an element differed by 0.01 e in the median, and by about 0.3 e at most, in perchlorates, where our DFT code's match a calculation with all the electrons."}, "notes": ["A Bader charge is not an oxidation state: in a salt it's usually smaller, and in an alloy it also counts how the atoms share the space.", "Our own script averages the atoms' charges, and gives any maximum of the density on a bond between two like atoms of a non-metal or metalloid to those atoms.", "Electrons between the atoms, as in an electride, count as an atom's unless the density has a maximum there.", "The values leave out spin–orbit coupling."], "caution": "The crystal's structure or ground state is in some doubt; see the notes after the results.", "values": {"mean_charges_e": {"Ir": -0.24, "Zn": 0.48}, "mean_basin_volumes_Å3": {"Ir": 15.5, "Zn": 10.9}}, "structure": {"cell": {"a": 2.728, "c": 6.505}, "sites": [["Ir", "2d", "1/3", "2/3", 0.3319], ["Zn", "1a", 0, 0, 0]], "relaxed_in": "r²SCAN", "starting_structure": "a calculated one from the Alexandria database"}, "ground_state": {"method": "r²SCAN", "program": "our DFT code", "energy_above_hull_meV_per_atom": 72, "magnetic_order": "none"}, "notes_on_the_results": {"notes": ["The remaining notes are on the crystal's structure and ground state.", "Another structure of this formula, one from Alexandria in space group Cm, lies 34 meV per atom below the crystal."]}, "run_times": {"this_property": ["Our DFT code, r²SCAN single point with Bader charges (3 atoms, 5,760 k-points): 25 s on 4 vCPUs (Intel Xeon)."]}}